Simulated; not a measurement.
{"formula": "RbAuSe3", "space_group": "C2/c", "property": "electric field gradients and quadrupole couplings", "method": {"name": "r²SCAN+rVV10", "program": "dft", "known_error": "These runs use's own PAW data, which differ from the ground state's."}, "notes": ["The gradients are for atoms at rest. Vzz is the tensor's principal value of largest size. A coupling is the size of eQVzz/h, for the isotope's tabulated quadrupole moment Q (Stone, IAEA, INDC(NDS)-0833, 2021). A site's number counts its element's sites in the structure's order.", "Spin–orbit coupling is left out, which can move the gradients at and beside Au. In our tests it moved some heavy elements' by next to nothing, and Bi's in Bi₂Se₃ by over half.", "The remaining notes are on the crystal's structure and ground state.", "The gap in r²SCAN+rVV10 is typically 20 to 30% too narrow, by our tests."], "structure": {"cell": {"a": 6.577, "b": 12.348, "c": 7.556, "beta": 105.26}, "sites": [["Rb", "4e", 0, 0.1604, 0.25], ["Au", "4e", 0, 0.4356, 0.25], ["Se", "4e", 0, 0.8023, 0.25], ["Se", "8f", 0.2427, 0.4217, 0.0591]], "relaxed_in": "r²SCAN+rVV10", "starting_structure": "a calculated one, made by putting other elements into a structure from the Materials Project or the Crystallography Open Database and relaxing it with the learned potential PET-OMat"}, "values": {"sites": {"Rb": {"Vzz_1e21_V_per_m2": 2.22, "asymmetry": 0.77, "isotope": "87Rb", "quadrupole_coupling_size_MHz": 7.15, "highest_NQR_line_MHz": 3.92}, "Au": {"Vzz_1e21_V_per_m2": -47.6, "asymmetry": 0.02, "Vzz_axis": "towards a neighbouring Se", "isotope": "197Au", "quadrupole_coupling_size_MHz": 629, "highest_NQR_line_MHz": 315}, "Se1": {"Vzz_1e21_V_per_m2": -58.6, "asymmetry": 0.34}, "Se2": {"Vzz_1e21_V_per_m2": 48.9, "asymmetry": 0.69}}}, "ground_state": {"method": "r²SCAN+rVV10", "program": "dft", "energy_above_hull_meV_per_atom": 33, "magnetic_order": "none"}, "notes_on_the_results": {"notes": ["By Löwdin's projections in the DFT code, Au's d orbitals hold 9.67 electrons, and dxy + dx²−y² − (dxz + dyz)/2 − dz² is +0.22, with z along the axis of Vzz. These counts move charge from anions to cations, so they compare only between sites with like neighbours, and to about 0.03 electron. A positive imbalance makes Vzz more positive, but uneven p orbitals, which aren't counted, often outweigh it.", "The gradient at Au is less sure than the known error says. Those of linear gold(I) were 11 to 38% too small, and those of square-planar gold(III) up to 1.9 mm/s off, most of all where the measured one is near zero."]}, "run_times": {"this_property": ["r²SCAN+rVV10 single point with electric field gradients (10 atoms, 180 k-points): 25 s on 4 vCPUs (Intel Xeon).", "r²SCAN+rVV10 single point (10 atoms, 180 k-points): 20 s on 16 vCPUs (Intel Xeon).", "Together these used 7.0 vCPU-minutes."]}}